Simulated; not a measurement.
{"formula": "TlYSi2O6", "space_group": "C2/c", "property": "effective masses", "method": {"name": "r²SCAN without spin–orbit coupling or phonons, as the bare bands' conductivity masses, averaged over each edge's carriers at 300 K", "program": "The DFT code and BoltzTraP2 26.3.1", "known_error": "Without spin–orbit coupling, masses in compounds of Tl, Pb, Bi, Po or At can be far off, and in our tests on two lead chalcogenides were about four times the measured ones or more."}, "notes": ["A carrier's mass is the harmonic mean over directions.", "The distance to the next band is the least at one k-point, among the states within 0.1 eV of the edge.", "Spin–orbit coupling on its heavy atoms can change the masses markedly.", "Coordinates of k are in the reciprocal axes of the conventional cell.", "The remaining notes are on the crystal's structure and ground state.", "The gap in r²SCAN is typically 20 to 30% too narrow, by our tests.", "With spin–orbit coupling a gap in r²SCAN is usually too narrow, so it needn't be nearer the real one than the gap without."], "structure": {"cell": {"a": 10.272, "b": 9.957, "c": 5.426, "beta": 101.57}, "sites": [["Tl", "4e", 0, 0.1829, 0.25], ["Y", "4e", 0, 0.618, 0.25], ["Si", "8f", 0.2187, 0.0803, 0.7977], ["O", "8f", 0.121, 0.4376, 0.1354], ["O", "8f", 0.154, 0.2263, 0.7495], ["O", "8f", 0.1637, 0.0081, 0.035]], "relaxed_in": "r²SCAN", "starting_structure": "a calculated one from the Alexandria database"}, "values": {"electron_mass_mₑ": 1.3, "electron_masses_by_direction_mₑ": {"at 10° from c": 0.89, "at 10° from the normal to the bc plane": 1.4, "along b": 2.3}, "electron_density_of_states_mass_mₑ": 2.0, "effective_density_of_conduction_states_at_300_K_per_cm3": 7e+19, "conduction_bottom_at": "zone-boundary point k = (1, 0, 0)", "distance_to_the_next_conduction_band_eV": 0.03, "hole_mass_mₑ": 1.8, "hole_masses_by_direction_mₑ": {"at 8° from the normal to the ab plane": 0.79, "at 8° from a": 2.9, "along b": 18}, "hole_density_of_states_mass_mₑ": 3.9, "effective_density_of_valence_states_at_300_K_per_cm3": 2e+20, "valence_top_at": "near k = (0.47, 0, −0.5)", "distance_to_the_next_valence_band_eV": 0.15}, "ground_state": {"method": "r²SCAN", "program": "dft", "energy_above_hull_meV_per_atom": 48, "magnetic_order": "none"}, "run_times": {"this_property": ["r²SCAN single point with band energies, 6 runs (20 atoms, 40 k-points): from 13 s (bands at 47 k-points) to 36 s (bands at 266 k-points) on 16 vCPUs, summing to 2.4 min.", "r²SCAN single point with band energies (20 atoms, 40 k-points, bands at 1 k-point): 13 s on 4 vCPUs (Intel Xeon).", "BoltzTraP2, band interpolation and Boltzmann transport (20 atoms, 4 bands, 604 irreducible k-points): 18 s on 4 vCPUs (AMD EPYC).", "Together these used 41 vCPU-minutes."]}}